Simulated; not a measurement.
{"formula": "Y2Zn3", "space_group": "Cmcm", "property": "electric field gradients and quadrupole couplings", "method": {"name": "r²SCAN", "program": "dft", "known_error": "In our tests on 74 crystals, none a known magnet or with a U, 83 quadrupole couplings lay typically 10% from the measured ones, but small ones can be far off, and in four salts with nearly degenerate d orbitals Fe's Mössbauer splittings were mostly 1.6 to 3 times too large."}, "notes": ["The gradients are for atoms at rest. Vzz is the tensor's principal value of largest size. A coupling is the size of eQVzz/h, for the isotope's tabulated quadrupole moment Q (Stone, IAEA, INDC(NDS)-0833, 2021). A site's number counts its element's sites in the structure's order.", "The gradients are those of the magnetic state, whose order, uneven filling of the orbitals or slight distortion can give a site a gradient or an asymmetry that the structure's symmetry forbids. Where it makes a site's atoms differ, the largest is given. An NQR line leaves out the hyperfine field of that order, which would split it."], "caution": "Some of these results are doubtful; see the notes after them.", "structure": {"cell": {"a": 3.664, "b": 26.665, "c": 4.386}, "sites": [["Y", "4c", 0, 0.0717, 0.25], ["Y", "4c", 0, 0.7926, 0.25], ["Zn", "4c", 0, 0.3825, 0.25], ["Zn", "4c", 0, 0.4767, 0.25], ["Zn", "4c", 0, 0.6694, 0.25]], "relaxed_in": "r²SCAN", "starting_structure": "a calculated one from the Alexandria database"}, "values": {"sites": {"Y1": {"Vzz_1e21_V_per_m2": -2.83, "asymmetry": 0.3}, "Y2": {"Vzz_1e21_V_per_m2": null}, "Zn1": {"Vzz_1e21_V_per_m2": 7.13, "asymmetry": 0.07, "Vzz_axis": "along a", "isotope": "67Zn", "quadrupole_coupling_size_MHz": 21.0, "highest_NQR_line_MHz": 6.3}, "Zn2": {"Vzz_1e21_V_per_m2": 7.49, "asymmetry": 0.0, "Vzz_axis": "along a", "isotope": "67Zn", "quadrupole_coupling_size_MHz": 22.1, "highest_NQR_line_MHz": 6.63}, "Zn3": {"Vzz_1e21_V_per_m2": 7.3, "asymmetry": 0.14, "Vzz_axis": "along a", "isotope": "67Zn", "quadrupole_coupling_size_MHz": 21.5, "highest_NQR_line_MHz": 6.43}}}, "ground_state": {"method": "r²SCAN", "program": "dft", "energy_above_hull_meV_per_atom": 25, "magnetic_order": "ferromagnetic", "kind_of_order_is_decided_in_this_method": false}, "notes_on_the_results": {"notes": ["In 10²¹ V/m², Vzz comes out as −2.08 (asymmetry 0.70) at Y2. That isn't given as a value, since it changes much with the k-points.", "At Zn1, a coarser mesh of k-points changes the gradient by 5%.", "At Zn3, a coarser mesh of k-points changes the gradient by 8%.", "At Y1, a coarser mesh of k-points may change the gradient by up to a quarter, or by 0.04 × 10²¹ V/m² where it is small.", "The remaining notes are on the crystal's structure and ground state.", "The magnetic order is undecided, since the lowest states are too close to rank with confidence. DFT often gives a metal weak moments that the real one lacks, so this one's may not be real."]}, "run_times": {"this_property": ["r²SCAN single point with electric field gradients, 2 runs (10 atoms, spin-polarised): 88 s (960 k-points) and 3.1 min (2,375 k-points) on 16 vCPUs (AMD EPYC)."]}}